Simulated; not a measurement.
{"title": "Selective deposition: binding and first reactions of MeSH [methanethiol] on bare W(110)", "notation": "A star marks what is bound to the surface.", "series": [{"series": "Selective deposition: MeSH [methanethiol] on each surface", "what_changes": "the surface"}, {"series": "Selective deposition: each inhibitor on bare W(110)", "what_changes": "the inhibitor"}], "method": {"slab": "The slab was cut from the bulk crystal, with 4 atomic layers. The lowest 2 are held at the bulk's places. For this record DFT relaxed all but the 32 held atoms of the slab's 64 (W₆₄), in a periodic cell of 10.95 by 10.95 Å at 109° (1.13 nm²) that is 25 Å high.", "dft": "Plane-wave PAW DFT, with a cutoff of 510 eV (around which the plane waves fade out), a 3×3 mesh of k-points centred on Γ, Gaussian smearing of 0.2 eV and a dipole correction. Each gas is one molecule in a box, at the same cutoff. Structures were converged on r²SCAN+rVV10's own forces, to 0.03 eV/Å unless a doubt says otherwise, by our optimiser, in which a learned potential only chooses the next point. Each energy is then a single point with a search for lower electronic states, magnetic ones included. The values in optB88-vdW, rev-vdW-DF2 and RPBE are such single points on r²SCAN+rVV10's structures, and not those methods' own minima or saddles. RPBE has no dispersion term, so can put a state that dispersion binds, as it does a large adsorbed molecule, far too high.", "search_for_poses": "Poses of the whole molecule were proposed by the learned potential PET-MAD-S 1.6.0 and another learned potential, from 208 starts and by brief heating. DFT relaxed 6 of the lowest. The bound state is the lowest that stayed whole, of those and of the reactions' own starts, and a lower one may exist.", "search_for_reactions": "The sorts of reaction were chosen by rule, from the molecule's groups and the face's sites. Each was searched with the potential PET-MAD (PET-MAD-S 1.6, learned from r²SCAN without spin), with D3(BJ) added, from many docked starts at a few sites of each kind and from the lowest poses, by climbing from half-made bonds and by driving them. DFT followed the likeliest paths of the likeliest sorts, going by their tops and by how firmly their products are held. A product is its own path's, and a lower one may lie at another site. A saddle has a negative curvature in DFT, and was followed down on both sides. No barrier was searched for between the gas, the bound state and a path's own start. A lower path, or another reaction altogether, may exist.", "warnings": "The optimiser's points go through the program's interface for dynamics, which can warn of a trajectory's energy whenever the search jumps to an unrelated structure. A real change of electronic state at a given structure shows against its single point, and is then listed as a doubt.", "states": "All of these are r²SCAN+rVV10's, unless a key names another method. An atom's number is its place in the cell, and a bonded neighbour is any atom within about 1.3 times the sum of the covalent radii, which at a saddle can be a mere contact. Energies count from the surface before the step, with any arriving gas far away. An imaginary wavenumber is from DFT's curvature along a direction that the optimiser's model gave, so its size is a lower limit. Where a molecule has no bound empty level, its LUMO is a state of its box. A d band's centre is taken from 10 eV below the Fermi level to 5 eV above. The dipole is the whole cell's, and is positive where its positive end is on top. Positions are those of the molecule and the atoms that hold it, with the vacuum along +z."}, "known_errors": ["This method's transition states missed our check against measurements: r²SCAN+rVV10 put 18 of 19, mostly of small molecules on silicon and metals, lower against the gas than experiments do, and was off by 0.38 eV on average (76% of their mean size, or 3.7 decades in a rate at 250 °C), and rev-vdW-DF2 by 0.30 eV (59%). A second check judged r²SCAN+rVV10's mean errors by pass marks that we fixed beforehand. Its measurements are mostly of small molecules, and its desorptions mostly of weakly bound ones, near 200 K. The 55 free-energy barriers to desorption from metals were 22% off, mostly too high, which passes, but is no better than guessing one value for all (rev-vdW-DF2 was 30% off, mostly too low, and misses). Without Au and Ag r²SCAN+rVV10's error is 32%, which would miss. The 31 on bare oxides and graphite were 18% off, which passes (rev-vdW-DF2 was 29% off, and misses). The 20 prefactors of desorption were 1.5 decades off, mostly too high, which only just passes, but is no better than guessing one value for all. The 16 free-energy barriers to a first reaction on metals were 26% off, mostly too low, which misses (rev-vdW-DF2 was 26% off, mostly too low, and misses). The 14 free-energy barriers to a layer's decomposition on metals were 51% off, mostly too high, which misses, and is no better than guessing one value for all (rev-vdW-DF2 was 50% off, and misses). The worst was four times too high, in a perfect layer that left its fragments no free site, and 3 more layers gave no value. The 10 chances that a precursor reacts at a collision were 4.2 decades off, too high in 8, which misses, and is no better than guessing one value for all (rev-vdW-DF2 was 4.0 decades off, too high in 8, and misses). About half of those references are our estimates from the dose that saturates a face, whereas the calculation is for its best site. The 12 chances that H₂ or CH₄ reacts at a collision with a metal were 1.6 decades off, too high in 12, which passes (rev-vdW-DF2 was 1.0 decades off, too high in 10, and passes). The 43 full layers' densities were 27% off, which misses. On metals the outcome was right for 42 of 43 molecules that react on heating, and 18 of 27 that leave whole, which misses. Another 5 of its slowest cases hadn't ended. No rate was checked for a precursor of Mo, Ru or Hf, on a native oxide, or for any precursor on a layer.", "In r²SCAN+rVV10, 39 bound states moved by 0.02 eV on average (1% of the binding), and by 0.2 eV at most. The tops of 34 fastest reactions moved by 0.11 eV (11% of the barrier): four were lower by 0.1 to 0.5 eV, and three were higher, the worst by 0.8 and 1.2 eV. Once a slower reaction's top fell by 0.5 eV, which made it the fastest. Both searches share their potentials and their rules for sites, so they can miss the same path.", "Outside the rates, energies are electronic ones, extrapolated to no smearing, with no zero-point, thermal or entropy terms and no spin–orbit coupling. They hold for this slab and coverage, and the slab's size wasn't varied for this case.", "The face is one ideal slab, without steps, defects or impurities other than any that its description names, and it carries one such molecule in each cell.", "These are calculated steps on ideal slabs, and no forecast of whether or where a film grows, even where the methods agree. A rule that we built on such steps called 22 of 50 published cases of selective deposition rightly (44%), where always saying “no selectivity” gets 25."], "binding": {"value": {"quantity": "adsorption energy, which is negative where it binds. With its sign turned it's the barrier to desorption, if none lies in the way of adsorption", "eV": {"r²SCAN+rVV10": -1.9, "optB88-vdW": -1.55, "rev-vdW-DF2": -1.64, "RPBE": -0.89}, "agreement": "The slab's 3 methods with dispersion agree on the sign, and span 0.35 eV, or 18% of r²SCAN+rVV10's value. RPBE, without dispersion, has the same sign as r²SCAN+rVV10."}, "relaxed_poses_above_the_lowest_in_r²SCAN+rVV10_eV": "0.00 (it reacted), 0.39 (it reacted), 0.40 (it reacted), 1.69, 1.92, 2.20. These are the relaxations' own energies, before any search for a lower magnetic state.", "held_by": "2 bonds between its S and the face's W", "shortest_distances_Å": {"its S to the face's W": 2.42}, "states": {"the surface alone": {"bonded_neighbours_Å": {"W50": "10 W at 2.68 to 3.16", "W62": "10 W at 2.68 to 3.16"}, "bader_charges_e": {"W50": -0.06, "W62": -0.06}, "work_function_eV": 4.99, "d_band_centres_from_the_fermi_level_eV": {"W50": -0.2, "W62": -0.2}, "dipole_e_Å": 0.06}, "the free molecule": {"bonded_neighbours_Å": {"S66": "H70 1.34, C65 1.81"}, "bader_charges_e": {"S66": 0.02}, "homo_lumo_gap_eV": {"r²SCAN+rVV10": 5.39}}, "the bound molecule": {"bonded_neighbours_Å": {"W50": "S66 2.43, 10 W at 2.70 to 3.19", "W62": "S66 2.42, 10 W at 2.70 to 3.19", "S66": "H70 1.36, C65 1.82, W62 2.42, W50 2.43"}, "bader_charges_e": {"W50": 0.13, "W62": 0.13, "S66": -0.25, "sum over the atoms from the gas": -0.2}, "work_function_eV": 4.08, "dipole_e_Å": 0.62}}, "vibrations": {"method": "r²SCAN+rVV10, harmonic, with imaginary wavenumbers written as negative", "moving_atoms": "CH4S", "zero_point_energy_less_the_reactants_eV": 0.06, "wavenumbers_per_cm": [3146, 3119, 3013, 2435, 1440, 1428, 1310, 1079, 937, 833, 664, 591, 279, 244, 195, 144, 93, 69]}, "positions_Å": "W50 2.77 7.72 12.71; W62 -0.04 7.76 12.71; C65 1.38 6.50 16.00; S66 1.36 7.76 14.68; H67 1.42 5.53 15.50; H68 2.27 6.64 16.61; H69 0.46 6.60 16.58; H70 1.33 8.83 15.52"}, "reactions": [{"sort": "scission of its S–H bond", "equation": "MeSH → SMe* + H*, by S–H scission", "reacting_bonds": {"where_the_path's_search_began": "with the molecule's H brought to a W atom bonded to ten W, and its S to a W atom bonded to ten W", "bonds_to_break": ["S66–H70"], "pairs_that_the_search_drew_together": ["H70–W56", "S66–W52"]}, "outcome": "No barrier was found along this path. DFT followed it downhill to the reacted state. It starts 0.27 eV below the reactants apart, with the gas's nearest atom 3.7 Å from one of the surface's.", "values": [{"quantity": "reaction energy with all the products on the surface, from the reactants apart", "eV": {"r²SCAN+rVV10": -3.6, "optB88-vdW": -3.04, "rev-vdW-DF2": -3.17, "RPBE": -2.4}, "agreement": "The slab's 3 methods with dispersion agree on the sign, and span 0.56 eV, or 16% of r²SCAN+rVV10's value. RPBE, without dispersion, has the same sign as r²SCAN+rVV10."}], "states": [{"state": "the path's start", "is": "no minimum, but the point from which DFT's free relaxation began, as the potential's search placed it", "energy_eV": -0.27, "lengths_Å": {"S66–H70": 1.34, "H70–W56": 3.65, "S66–W52": 4.14}}, {"state": "the path's end", "is": "a minimum", "energy_eV": -3.6, "lengths_Å": {"S66–H70": 3.4, "H70–W56": 1.9, "S66–W52": 2.41}, "bonded_neighbours_Å": {"W52": "S66 2.41, 10 W at 2.71 to 3.25", "W56": "H70 1.90, S66 2.45, 10 W at 2.73 to 3.17", "S66": "C65 1.83, W53 2.41, W52 2.41, W56 2.45", "H70": "W56 1.90, W55 2.06, W60 2.06"}, "bader_charges_e": {"W52": 0.12, "W56": 0.38, "S66": -0.7, "H70": -0.48, "sum over the atoms from the gas": -1.07}, "work_function_eV": 4.19, "dipole_e_Å": 0.55, "other_bonds_since_the_reactants": "W53–S66, W55–H70, W56–S66 and W60–H70 formed"}], "positions_Å": {"the path's end": "W52 4.52 2.55 12.67; W53 6.40 5.21 12.67; W55 8.21 -0.01 12.67; W56 7.32 2.57 12.72; W60 10.04 2.59 12.67; C65 6.08 3.45 16.19; S66 5.86 3.60 14.39; H67 5.28 4.01 16.68; H68 6.02 2.39 16.44; H69 7.05 3.86 16.44; H70 8.59 1.67 13.80"}}, {"sort": "scission of one of its C–H bonds", "equation": "MeSH → CH₃S* + H*, by C–H scission", "reacting_bonds": {"where_the_path's_search_began": "at a C bonded to three H and one S, with the molecule's H brought to a W atom bonded to ten W, and its C to a W atom bonded to ten W", "bonds_to_break": ["C65–H68"], "pairs_that_the_search_drew_together": ["H68–W50", "C65–W61"]}, "outcome": "One saddle was found on the path.", "values": [{"quantity": "barrier, from the bound molecule to the highest saddle", "eV": {"r²SCAN+rVV10": 0.74, "optB88-vdW": 0.83, "rev-vdW-DF2": 0.74, "RPBE": 0.91}, "agreement": "The slab's 3 methods with dispersion span 0.09 eV, or 12% of r²SCAN+rVV10's value."}, {"quantity": "energy of the highest saddle, from the reactants apart", "eV": {"r²SCAN+rVV10": -1.16, "optB88-vdW": -0.72, "rev-vdW-DF2": -0.9, "RPBE": 0.02}, "agreement": "The slab's 3 methods with dispersion agree on the sign, and span 0.44 eV, or 38% of r²SCAN+rVV10's value."}, {"quantity": "reaction energy with all the products on the surface, from the reactants apart", "eV": {"r²SCAN+rVV10": -2.35, "optB88-vdW": -1.84, "rev-vdW-DF2": -1.99, "RPBE": -1.05}, "agreement": "The slab's 3 methods with dispersion agree on the sign, and span 0.51 eV, or 22% of r²SCAN+rVV10's value. RPBE, without dispersion, has the same sign as r²SCAN+rVV10."}], "states": [{"state": "the saddle", "is": "a saddle", "energy_eV": -1.16, "lengths_Å": {"C65–H68": 1.41, "H68–W50": 3.86, "C65–W61": 2.45}, "imaginary_wavenumber_per_cm": 1088, "bonded_neighbours_Å": {"W50": "S66 2.44, 10 W at 2.71 to 3.18", "W61": "H68 1.84, C65 2.45, 10 W at 2.72 to 3.18, S66 2.88", "C65": "H67 1.09, H69 1.09, S66 1.80, W61 2.45", "H68": "W61 1.84"}, "bader_charges_e": {"W50": 0.12, "W61": 0.19, "C65": -0.3, "H68": -0.07, "sum over the atoms from the gas": -0.53}, "work_function_eV": 4.21, "dipole_e_Å": 0.54, "other_bonds_since_the_reactants": "W50–S66, W61–S66 and W62–S66 formed"}, {"state": "the path's end", "is": "a minimum", "energy_eV": -2.35, "lengths_Å": {"C65–H68": 2.64, "H68–W50": 4.97, "C65–W61": 2.27}, "bonded_neighbours_Å": {"W50": "S66 2.44, 10 W at 2.71 to 3.17", "W61": "H68 2.01, C65 2.27, 10 W at 2.75 to 3.20, S66 2.91", "C65": "H69 1.09, H67 1.09, S66 1.77, W61 2.27", "H68": "W64 1.91, W60 2.00, W61 2.01"}, "bader_charges_e": {"W50": 0.13, "W61": 0.43, "C65": -0.4, "H68": -0.48, "sum over the atoms from the gas": -1.08}, "work_function_eV": 4.37, "dipole_e_Å": 0.44, "other_bonds_since_the_reactants": "W50–S66, W60–H68, W61–S66, W61–H68, W62–S66 and W64–H68 formed"}]}], "other_sorts_that_were_searched": [{"sort": "scission of its C–S bond", "equation": "MeSH → SH* + CH₃*", "outcome": "The potential ranked it behind those above, so DFT didn't follow it."}], "rates": {"about": "Rates are by transition-state theory, from each named method's energies on r²SCAN+rVV10's structures, with a value for each temperature. The spread is the range of the methods' logarithms. rev-vdW-DF2 and optB88-vdW are close kin, so their agreement shows little. Gases are ideal, with their translation, rigid rotation, symmetry number and spin. Calculated vibrations are r²SCAN+rVV10's harmonic ones, of the whole molecule and of the surface's light atoms that it engages. A small imaginary one counts as real, and any under 50 cm⁻¹ is raised to that. Estimated vibrations come from a rule of ours, which turns a gas's rigid motions into soft vibrations and is fitted to calculated ones, so their prefactors are only typical ones. On 919 calculated states, most of them outside that fit, it misses the free energy's thermal part by 12% on average (about 13-fold in a rate at 280 °C), and by far more with bulky ligands, so it's shifted to match a like calculated state where there is one. Every site is taken to cover 0.2 nm², to match the calculated one, to ignore its neighbours and to trap each molecule that strikes it while it's empty. Desorption follows from that by detailed balance. “At once” marks a constant over kT/h, about 10¹³ s⁻¹, where this theory fails and no spread is given. A reaction's rate is how fast an unreacted site is converted for good, if that were its only reaction. A product can fall back until its by-product leaves, or until a further step uses it up, which is assumed to take a second. Only the time that a site spends unreacted is counted, so a rate can exceed that step's. A reaction with no barrier, whose product lies below the bound molecule, is taken straight from the gas, with no wait as that molecule, so its rate is an upper limit. An H atom that splits off an arriving molecule on a metal is assumed not to return. The rate includes the wait for a molecule, so it can't exceed the collisions, and methods that all reach that limit may still differ on the barrier. Tunnelling, other conformers and a weakly bound molecule's free gliding are left out, so the spread isn't the whole error. These are single steps on an ideal face, and not rates of growth.", "celsius": [150, 250, 350, 450], "gas_pressure_Pa": 10, "log10_collisions_with_a_site_per_second": [4.6, 4.5, 4.5, 4.5], "the_whole_molecule": {"vibrations": "calculated", "entropy_of_adsorption_J_per_mol_K_at_250_C_and_1_bar": -174, "desorption": {"log10_prefactor_per_second_at_250_C": 17.4, "arrhenius_activation_energy_eV_at_250_C": {"r²SCAN+rVV10": 1.8, "rev-vdW-DF2": 1.54, "optB88-vdW": 1.45}, "log10_rate_constant_per_second": {"r²SCAN+rVV10": [-4.1, 0.1, 2.8, 4.8], "rev-vdW-DF2": [-1.0, 2.6, 4.9, 6.6], "optB88-vdW": [0.1, 3.4, 5.6, 7.2], "spread": [4.2, 3.3, 2.8, 2.4]}}, "log10_share_of_sites_taken_if_it_did_not_react": {"r²SCAN+rVV10": [0.0, 0.0, 0.0, -0.5], "rev-vdW-DF2": [0.0, 0.0, -0.6, -2.2], "optB88-vdW": [0.0, 0.0, -1.2, -2.8], "spread": [0.0, 0.0, 1.2, 2.3]}}, "reactions": [{"equation": "MeSH → SMe* + H*, by S–H scission", "note": "No barrier was found on the path to its product, so its rate is an upper limit.", "vibrations": "calculated", "log10_chance_that_a_colliding_molecule_reacts_before_it_leaves": {"r²SCAN+rVV10": [0.0, 0.0, 0.0, 0.0], "rev-vdW-DF2": [0.0, 0.0, 0.0, 0.0], "optB88-vdW": [0.0, 0.0, 0.0, 0.0], "spread": [0.0, 0.0, 0.0, 0.0]}, "log10_rate_per_site_per_second_if_it_were_the_only_reaction": {"r²SCAN+rVV10": [4.6, 4.5, 4.5, 4.5], "rev-vdW-DF2": [4.6, 4.5, 4.5, 4.5], "optB88-vdW": [4.6, 4.5, 4.5, 4.5], "spread": [0.0, 0.0, 0.0, 0.0]}}, {"equation": "MeSH → CH₃S* + H*, by C–H scission", "note": "By r²SCAN+rVV10 at 450 °C its H could return within a second, so its rate holds only if that H is carried off.", "vibrations": "calculated and estimated", "over_its_transition_state_from_the_bound_molecule": {"log10_prefactor_per_second_at_250_C": 13.8, "log10_rate_constant_per_second": {"r²SCAN+rVV10": [5.5, 7.1, 8.2, 9.0], "rev-vdW-DF2": [5.5, 7.1, 8.2, 9.0], "optB88-vdW": [4.4, 6.2, 7.4, 8.3], "spread": [1.1, 0.9, 0.8, 0.7]}}, "log10_rate_per_site_per_second_if_it_were_the_only_reaction": {"r²SCAN+rVV10": [4.5, 4.5, 4.5, 4.5], "rev-vdW-DF2": [4.5, 4.5, 4.5, 4.4], "optB88-vdW": [4.1, 4.5, 4.5, 4.4], "spread": [0.4, 0.0, 0.0, 0.1]}}]}, "run_times": ["placing of the adsorbate's starts, by geometry alone: 3 s on 4 vCPUs (Intel Xeon).", "relaxations with a learned potential, and not DFT, 2 runs (70 atoms): 3 to 9 s each on one shared H100.", "anneals by molecular dynamics, and relaxations with a learned potential, and not DFT, 3 runs (70 atoms): 27 to 32 s each on one shared H100.", "search for poses with the learned potential PET-MAD-S 1.6.0 and D3 (70 atoms): 509 s on 16 vCPUs (AMD EPYC).", "r²SCAN+rVV10 relaxation, with the learned potential PET-MAD choosing the steps, 9 runs (64 to 70 atoms): 85 to 767 s each on 16 vCPUs (AMD EPYC, Intel Xeon).", "r²SCAN+rVV10 single point, with a search for lower electronic states, 9 runs (64 to 70 atoms): 434 to 1,409 s each on 16 vCPUs (AMD EPYC, Intel Xeon).", "r²SCAN+rVV10 relaxation of a molecule in the DFT code, with the learned potential PET-MAD choosing the steps (6 atoms): 19 s on 8 vCPUs (AMD EPYC).", "r²SCAN+rVV10 single point of a molecule in the DFT code, with a search for lower electronic states (6 atoms): 22 s on 8 vCPUs (AMD EPYC).", "search for the step's paths with the learned potential PET-MAD and D3(BJ), 3 runs (70 atoms): 311 to 1,406 s each on 32 vCPUs (AMD EPYC, Intel Xeon).", "r²SCAN+rVV10 search for saddles and their ends in the DFT code, with the learned potential PET-MAD choosing the steps, 2 runs (70 atoms): 1,904 to 2,295 s each on 32 vCPUs (AMD EPYC, Intel Xeon).", "rev-vdW-DF2 single point of a molecule in the DFT code, with a search for lower electronic states (6 atoms): 13 s on 8 vCPUs (AMD EPYC).", "optB88-vdW single point of a molecule in the DFT code, with a search for lower electronic states (6 atoms): 12 s on 8 vCPUs (AMD EPYC).", "RPBE single point of a molecule in the DFT code, with a search for lower electronic states (6 atoms): 7 s on 8 vCPUs (AMD EPYC).", "rev-vdW-DF2 single point, with a search for lower electronic states, 3 runs (64 to 70 atoms): 237 to 883 s each on 16 vCPUs (AMD EPYC, Intel Xeon).", "optB88-vdW single point, with a search for lower electronic states, 3 runs (64 to 70 atoms): 236 to 828 s each on 16 vCPUs (AMD EPYC, Intel Xeon).", "RPBE single point, with a search for lower electronic states, 3 runs (64 to 70 atoms): 229 to 810 s each on 16 vCPUs (AMD EPYC, Intel Xeon).", "rev-vdW-DF2 single points on 3 structures in the DFT code, with a search for lower electronic states (70 atoms): 1,584 s on 16 vCPUs (AMD EPYC).", "optB88-vdW single points on 3 structures in the DFT code, with a search for lower electronic states (70 atoms): 724 s on 16 vCPUs (AMD EPYC).", "RPBE single points on 3 structures in the DFT code, with a search for lower electronic states (70 atoms): 1,643 s on 16 vCPUs (Intel Xeon).", "r²SCAN+rVV10 force constants by finite differences in the DFT code, 4 runs (70 atoms): 674 to 4,583 s each on 16 vCPUs (AMD EPYC, Intel Xeon).", "r²SCAN+rVV10 force constants by finite differences in the DFT code (6 atoms): 107 s on 8 vCPUs (AMD EPYC)."]}